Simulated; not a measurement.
{"formula": "K2SrUTe4", "space_group": "P2/m", "property": "refractive index and optical absorption", "method": {"name": "r²SCAN+rVV10 by independent particles, moved to HSE06's gap, without excitons, local fields, phonons or spin–orbit coupling", "program": "dft", "known_error": "We have no test on magnets, and in our tests on 54 other crystals with direct gaps over 1.2 eV, it missed the refractive index measured below the gap by 3% on average."}, "notes": ["Spin–orbit coupling, which is left out, splits a partly filled f shell, and may change the gap and this spectrum markedly.", "The onsets share the error of HSE06's gap. We have no test on such magnets, and in our tests on four magnetic dioxides of actinides HSE06 missed the measured gap by 0.3 eV on average.", "Coordinates of k are in the reciprocal axes of the conventional cell.", "The remaining notes are on the crystal's structure and ground state.", "A partly filled 5f shell has several states in r²SCAN, and a calculation can end in one that is up to 0.1 eV per atom above the lowest, with another gap and another ranking of the magnetic orders.", "The ground state's moments on uranium are the spins alone, without the orbital moments that spin–orbit coupling brings. The real moments on uranium, and their order, may be quite different, or they may vanish.", "Spin–orbit coupling, which is left out, splits the 5f bands of uranium, and may change the band gap markedly.", "r²SCAN+rVV10 can choose the wrong magnetic order, or give one to a crystal that really has none."], "caution": "Some of these results are doubtful; see the notes after them.", "values": {"refractive_index_at_long_wavelengths": 2.32, "electronic_permittivity": 5.39, "refractive_index_at_589_nm": 2.59, "refractive_index_at_589_nm_by_polarisation": {"at 28° from c": 2.38, "along b": 2.64, "at 10° from a": 2.75}, "birefringence_at_long_wavelengths": 0.184, "birefringence_at_589_nm": 0.374, "abbe_number": null, "onset_of_direct_absorption_at_1_per_μm_eV": 2.03, "onset_above_band_gap_eV": 0.49, "onset_of_direct_absorption_at_10_per_μm_eV": 2.74, "direct_absorption_at_589_nm_per_μm": 2.9, "efficiency_of_an_ideal_solar_cell_0.5_μm_thick_by_direct_absorption_percent": 15.4}, "structure": {"cell": {"a": 8.042, "b": 4.644, "c": 8.466, "beta": 108.12}, "sites": [["K", "1a", 0, 0, 0], ["K", "1e", 0.5, 0.5, 0], ["Sr", "1f", 0, 0.5, 0.5], ["U", "1g", 0.5, 0, 0.5], ["Te", "2m", 0.2628, 0, 0.718], ["Te", "2n", 0.2777, 0.5, 0.2858]], "relaxed_in": "r²SCAN+rVV10", "starting_structure": "a calculated one from the Alexandria database"}, "ground_state": {"method": "r²SCAN+rVV10", "program": "dft", "energy_above_hull_meV_per_atom": 8, "magnetic_order": "ferromagnetic"}, "notes_on_the_results": {"notes": ["Every transition is moved up by 1.23 eV, which makes the least direct gap 1.83 eV, as in HSE06. The band gap in HSE06 is 1.54 eV, and without phonons nothing is absorbed between the two.", "The transition across r²SCAN+rVV10's least direct gap, at the zone-boundary point k = (0.5, 0, −0.5), is forbidden or nearly so: its Kane energy 2|p|²/m is under 0.01 eV. The first transition at that point whose mean Kane energy is 1 eV or more lies 0.99 eV higher.", "Some polarisation reaches 1 per μm at 2.01 eV, and at 2.35 eV all of them do, a spread of 0.34 eV. The first polarisation lies along b and the last perpendicular to the ab plane, 90° apart.", "Up to 9 eV, the mean ε₂, smoothed by 0.1 eV, has peaks of 2.8 at 2.9 eV, 5.8 at 5.0 eV and 7.3 at 7.3 eV.", "Light of 589 nm lies above the direct gap, so the index there is the real part of a complex one, which we haven't tested and which can change fast with the wavelength. The mean index rises by 0.2560 from 656 to 486 nm, for an Abbe number of 6.2, which doesn't count, since the crystal absorbs at or near those wavelengths.", "Sunlight (AM1.5G) offers 27.7 mA/cm² above the band gap of 1.54 eV, of which a film 500 nm thick on a mirror, with no reflection at its front, absorbs 13.7 by direct transitions. With only the radiative loss of a perfect absorber with that gap, a film's efficiency would be 15.4%. That is as uncertain as the absorption near the edge.", "The shift exceeds the gap that it corrects, so the strength of the absorption near the edge is uncertain. Where that absorption is strong, the index is uncertain too, even at long wavelengths. In a magnet one shift for all transitions is crude, and those within an ion's own shell, which colour many such crystals, are missing. With uranium, spin–orbit coupling could lower the edge by anything from almost nothing to about 1.2 eV, and no value from this spectrum is corrected for that. If p, d or f levels of uranium and Te form a band edge, spin–orbit coupling mixes them, which can brighten a weak or forbidden transition, though not one that parity forbids, and can shrink the spread between polarisations. r²SCAN+rVV10 misplaces the f levels of uranium, so the transitions from or to them are unreliable.", "The remaining notes are on the crystal's structure and ground state.", "In r²SCAN+rVV10, a gap as narrow as this crystal's is often half the real one, or less."]}, "run_times": {"this_property": ["HSE06 single point with band energies, 2 runs (8 atoms, 45 k-points, bands at 7 k-points, spin-polarised): 12 to 24 min each on 16 vCPUs (Intel Xeon).", "PBEsol+U single point, 2 runs (8 atoms, 12 k-points, spin-polarised): 11 to 50 s each on 4 vCPUs (Intel Xeon).", "PBEsol+U search for the lowest filling of the orbitals (8 atoms, 12 k-points, spin-polarised, light settings): 3.0 min on 4 vCPUs (Intel Xeon).", "r²SCAN+rVV10 single point with independent-particle optics, 2 runs (8 atoms, 288 k-points, spin-polarised): 14 min (1 k-point for the optics, 32 empty bands) and 27 min (68 empty bands, k·p interpolation between the k-points) on 16 vCPUs (Intel Xeon).", "Together these used 21 vCPU-hours."]}}